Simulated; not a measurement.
{"title": "Self-diffusion of Si in CsCl-type RuSi, by Si vacancies", "series": ["Guests in CsCl-type RuSi, on the Si site"], "method": "Plane-wave PAW DFT in our DFT code, in a neutral periodic cell of the ideal crystal, of fixed size, at 0 K, with no zero-point energy or spin–orbit coupling. The learned potential PET-OMat-S 1.0 proposed starting structures, and gives none of the values. r²SCAN relaxed them with quicker settings: a 2×2×2 k-mesh, a smearing of 0.2 eV, coarser grids, larger cores for a host's late metals, and plane waves that fade out around 390 eV. r²SCAN's energies are single points at those structures, on a 6×6×6 mesh (interpolated from a coarser one) with that cutoff at 450 eV and a search for lower electronic and magnetic states, and are extrapolated from a smearing of 0.1 eV to none. PBEsol, RPBE and optB86b-vdW gave single points on the coarse mesh, with spin only where r²SCAN has moments and with those structures stretched to each one's own lattice, and take r²SCAN's correction for the mesh.", "search": "The potential found 13 forms and tried 29 paths between them. r²SCAN then made 12 relaxations, screened the saddles that could matter by single points, and made 2 climbing-image elastic bands, from bent starts. No saddle's vibrations were calculated. The search allows one vacancy, within 5.3 Å of the guest, and at most one host atom on a wrong site, so it leaves out clusters of vacancies. This is diffusion through the perfect lattice, while in a real film grain boundaries are often much faster.", "definitions": "The guest is one marked atom of the host's. The migration barrier is the highest saddle of the lowest path found on which the guest can travel without end, over the defect's lowest form. The activation energy also has the cost of making the vacancy. A removed host atom goes to a reservoir at either of two limits. Each is where the host meets that pure element (hexagonal close-packed Ru; diamond-cubic Si) or, if that comes first, where the other element's vacancies cost nothing. Each method has its own limits, which are named as in r²SCAN. These are outer bounds, which ignore antisites, the host's other compounds and any that the guest would form. A relaxation volume is by how much the defect would swell a free crystal, and directions are on the conventional cell's three axes.", "known_errors": "Against measurements, the main method's activation energies with equilibrium vacancies, taken at a pure element's chemical potential or midway between the two and not at these records' narrower limits, were 51% off on average (2.25 eV, and at worst 101% too high, for Mo in MoSi₂) for 10 cases in TiC, ZrC, NbC, NiAl, MoSi₂, TiSi₂, CoSi₂ and TiN, and 9 were too high. That misses our mark for the values. The other functionals erred alike. The cell's size and the search's limits explain a part. The rest, which wasn't tested, is probably that real samples are off stoichiometry, and diffuse by clusters of defects or along boundaries. So diffusion in a real film may be many decades faster. The barrier wasn't checked apart from the other terms. In tests, a final mesh 1.6 times as dense moved 9 barriers by 0.01 eV on average (0.4% of their size, and 0.03 eV at most), and 21 vacancies' formation energies by 0.03 eV on average (1.4% of their size, and 0.13 eV at most). Cells of twice the size moved 14 barriers by 0.09 eV on average (3.0% of their size, and 0.39 eV at most), and 12 vacancies' formation energies by 0.07 eV on average (2.3% of their size, and 0.29 eV at most). VASP in our DFT code's place moved 7 barriers by 0.01 eV on average (0.3% of their size, and 0.02 eV at most), and 4 vacancies' formation energies by 0.01 eV on average (0.3% of their size, and 0.02 eV at most). The search can miss a lower path or form. Of 53 routes that a test searched again, twice as hard and with other potentials, 4 ended with a saddle or a resting form over 0.1 eV lower, and 2 with one that much higher, by up to 23% of the barrier. ", "host": {"name": "CsCl-type RuSi", "structure": "CsCl type", "space_group": "Pm-3m (221)", "r²SCAN lattice constants, Å": [2.914, 2.914, 2.914], "r²SCAN bulk modulus, GPa": 279, "supercell": "108 sites, at least 12.36 Å from their images", "formation energy, eV per atom": {"r²SCAN": -0.65, "PBEsol": -0.71, "RPBE": -0.6, "optB86b-vdW": -0.59}, "r²SCAN mean Bader charges, e": {"Ru": -0.78, "Si": 0.78}, "r²SCAN chemical potentials, in eV from the pure elements'": {"Si-rich": {"Ru": -1.3, "Si": 0.0}}}, "values": {"migration barrier, eV": {"r²SCAN": 1.91, "PBEsol": 1.96, "RPBE": 1.76, "optB86b-vdW": 1.76}, "vacancy's formation energy, eV": {"against pure Si": {"PBEsol": 0.92, "RPBE": 0.47, "optB86b-vdW": 0.6}, "Ru-rich (where Si vacancies cost nothing)": {"r²SCAN": 0.0, "PBEsol": 0.0, "RPBE": 0.0, "optB86b-vdW": 0.0}, "Si-rich": {"PBEsol": 0.92, "RPBE": 0.47, "optB86b-vdW": 0.6}}, "activation energy with equilibrium vacancies, eV": {"Ru-rich (where Si vacancies cost nothing)": {"r²SCAN": 1.91, "PBEsol": 1.96, "RPBE": 1.76, "optB86b-vdW": 1.76}, "Si-rich": {"r²SCAN": 2.18, "PBEsol": 2.88, "RPBE": 2.23, "optB86b-vdW": 2.36}}, "directions": "That barrier is for travel in all three dimensions."}, "rates": {"about": "Each is log₁₀ of a rate in s⁻¹, as ν exp(−E/kT) with that functional's energy. ν is 6.6 THz, the frequency in a sine-shaped well of the limiting hop's r²SCAN height, length and mass. That leaves out the entropy and the number of equivalent hops, which can add two or more decades, and an error of 0.1 eV is 0.75 decades at 400 °C.", "one vacancy's passages over the highest saddle": {"100 °C": {"r²SCAN": -13.0, "PBEsol": -13.6, "RPBE": -10.9, "optB86b-vdW": -10.9}, "400 °C": {"r²SCAN": -1.5, "PBEsol": -1.8, "RPBE": -0.3, "optB86b-vdW": -0.3}, "800 °C": {"r²SCAN": 3.8, "PBEsol": 3.6, "RPBE": 4.6, "optB86b-vdW": 4.6}}}, "the lowest form, in r²SCAN": {"form": "The guest is on a site of Si, 0.01 Å from its centre. Empty site: Si (4.1 Å from the guest).", "guest's nearest atoms' distances, Å": {"Ru": [2.5, 2.5, 2.53, 2.53, 2.53, 2.53, 2.53, 2.53], "Si": [2.9, 2.9, 2.91, 2.91, 2.92, 2.92]}, "guest's Bader charge, e": 0.78, "guest's Bader volume, Å³": 9.6, "guest's moment, μB": 0.0, "relaxation volume, Å³": -6.2, "atoms around the guest (x y z from it, Å)": "Ru 1.42 -1.49 1.42; Ru 1.42 1.49 1.42; Ru -1.46 1.46 -1.46; Ru -1.46 -1.46 -1.46; Ru -1.48 -1.45 1.45; Ru -1.48 1.45 1.45; Ru 1.45 1.45 -1.48; Ru 1.45 -1.45 -1.48; Si 0.01 -2.90 0.01; Si 0.01 2.90 0.01; Si 0.09 0.00 2.91; Si 2.91 0.00 0.09; Si -2.92 0.00 -0.01; Si 0.00 0.00 -2.92"}, "the highest saddle, in r²SCAN": {"on a hop in which": "an atom of Si moves 2.73 Å", "that atom's nearest atoms' distances, Å": {"Ru": [2.21, 2.22, 2.22, 2.22]}, "guest's nearest atoms' distances, Å": {"Ru": [2.5, 2.5, 2.53, 2.53, 2.54, 2.54, 2.57, 2.57], "Si": [2.88, 2.94, 2.94, 2.96, 2.98, 3.24]}, "guest's Bader charge, e": 0.71, "guest's Bader volume, Å³": 10.2, "guest's moment, μB": 0.0, "relaxation volume, Å³": 0.5, "atoms around the guest (x y z from it, Å)": "Ru 1.45 -1.39 -1.49; Ru 1.45 -1.39 1.49; Ru -1.49 -1.31 1.57; Ru -1.49 -1.31 -1.57; Ru 1.42 1.51 -1.45; Ru 1.43 1.51 1.45; Ru -1.49 1.51 -1.45; Ru -1.49 1.52 1.45; Si 2.88 0.02 0.00; Si 0.00 0.06 -2.93; Si 0.00 0.06 2.94; Si -0.04 2.95 0.00; Si -2.98 0.00 0.00; Si -1.49 -2.88 0.00"}, "path": {"about": "Energies here are r²SCAN's with the quicker settings, over form A, which is the lowest with the final ones. These hops can be repeated without end, and each round advances the guest by 1.68 Å along [1 1 -1] on average.", "forms": {"A": {"energy, eV": 0.0, "form": "The guest is on a site of Si, 0.01 Å from its centre. Empty site: Si (4.1 Å from the guest)."}, "B": {"energy, eV": 0.0, "form": "The guest is on a site of Si, 0.09 Å from its centre. Empty site: Si (2.8 Å from the guest)."}}, "hops": [{"from": "A", "to": "B", "in which": "an atom of Si moves 2.73 Å", "top, eV": 1.89}, {"from": "B", "to": "B", "in which": "the guest moves 2.73 Å", "top, eV": 1.89}, {"from": "B", "to": "A", "in which": "an atom of Si moves 2.73 Å", "top, eV": 1.89}]}, "run_times": ["r²SCAN relaxation of the perfect supercell, in our DFT code (108 atoms): 90 s on 16 vCPUs (Intel Xeon).", "r²SCAN single points at the full cutoff, on the fine mesh with a search for lower electronic states, and on the coarse mesh, in our DFT code, 5 runs (107 to 108 atoms): 38 to 51 s each on one H100.", "single points in PBEsol, RPBE, optB86b-vdW, in our DFT code, 3 runs (107 to 108 atoms): 11 to 27 s each on one H100.", "relaxations of a reference crystal or molecule in each functional, in our DFT code, 6 runs (2 to 8 atoms): 6 to 13 s each on 8 vCPUs (AMD EPYC).", "a search for forms and paths with the learned potential PET-OMat-S 1.0, which only proposes structures (107 atoms): 339 s on 8 vCPUs (AMD EPYC).", "a stretch of the search for the lowest path, which is many r²SCAN relaxations and elastic bands, in our DFT code (107 atoms): 55 s on one H100.", "a search for single sites' forms with the learned potential PET-OMat-S 1.0, which only proposes structures (107 atoms): 144 s on 4 vCPUs (Intel Xeon).", "r²SCAN relaxations of one site, in our DFT code (107 atoms): 81 s on 8 vCPUs (AMD EPYC)."]}